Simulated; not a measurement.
{"formula": "Ti3Rh4Cu", "space_group": "P4/mmm", "property": "plasma frequency and Fermi velocity", "method": {"name": "r²SCAN", "program": "The DFT code and BoltzTraP2 26.3.1", "known_error": "In our tests on 28 metals, its plasma frequencies missed the measured ones by 13% in the median and were mostly too high, most of all in the magnets Fe and FeSn, at 1.7 and 2.6 times the measured."}, "notes": ["BoltzTraP2 interpolated the bands from 1056 irreducible k-points. The sums over the Fermi surface are at 300 K, without spin–orbit coupling. The plasma frequency is Drude's, unscreened. All electrons are taken to have one mean free path λ, which isn't calculated. Correlations that make electrons heavier are left out."], "structure": {"cell": {"a": 4.321, "c": 6.054}, "sites": [["Ti", "1a", 0, 0, 0], ["Ti", "1b", 0, 0, 0.5], ["Ti", "1c", 0.5, 0.5, 0], ["Rh", "4i", 0, 0.5, 0.246], ["Cu", "1d", 0.5, 0.5, 0.5]], "relaxed_in": "r²SCAN", "starting_structure": "a calculated one from the Alexandria database"}, "values": {"plasma_frequency_eV": 3.52, "rms_fermi_velocity_1e5_m_per_s": 3.2, "resistivity_times_mean_free_path_1e-16_ohm_m2": 13.9, "lowest_plasma_frequency_eV": 3.12, "highest_plasma_frequency_eV": 3.71, "resistivity_times_mean_free_path_along_best_axis_1e-16_ohm_m2": 12.4, "resistivity_times_mean_free_path_along_worst_axis_1e-16_ohm_m2": 18.4}, "ground_state": {"method": "r²SCAN", "program": "dft", "energy_above_hull_meV_per_atom": 28, "magnetic_order": "none"}, "notes_on_the_results": {"notes": ["The plasma frequency is 3.71 eV in the ab plane and 3.12 along c, with a root mean square of 3.52. On their own k-mesh, these sums have 0.65 states per eV and atom at the Fermi level.", "The resistivity times λ is 12.4 × 10⁻¹⁶ Ω m² in the ab plane and 18.4 along c, with a harmonic mean of 13.9.", "The remaining notes are on the crystal's structure and ground state.", "The crystal lies 28 meV per atom above another structure of this formula, one built by analogy with a form of Ti₃Co₄Cu, in space group R-3m."]}, "run_times": {"this_property": ["r²SCAN single point with band energies, 2 runs (8 atoms, 392 k-points): 13 s (bands at 75 k-points) and 16 s (bands at 180 k-points) on 4 vCPUs (AMD EPYC).", "r²SCAN single point with band energies, 5 runs (8 atoms, 392 k-points): from 8 s (bands at 432 k-points) to 20 s (bands at 1,056 k-points) on 16 vCPUs (AMD EPYC), summing to 58 s.", "BoltzTraP2, band interpolation and Boltzmann transport, 4 runs (8 atoms, 7 bands): from 4 s (75 irreducible k-points) to 9 s (1,056 irreducible k-points) on 4 vCPUs (Intel Xeon), summing to 21 s.", "Together these used 19 vCPU-minutes."]}}